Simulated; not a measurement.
{"formula": "Ba4BiTe2Cl", "space_group": "I4/mmm", "property": "refractive index and optical absorption", "method": {"name": "r²SCAN with spin–orbit coupling, by independent particles, with the shift that would give HSE06's gap without the coupling, and without excitons, local fields or phonons", "program": "dft", "known_error": "In our tests it missed 15 measured gaps of compounds of Tl, Pb or Bi by 0.4 eV on average, mostly too low, and eight refractive indices were 4% too high."}, "notes": ["Each transition is smeared by 0.1 eV, which limits how well an onset is placed.", "The remaining notes are on the crystal's structure and ground state.", "The ground state's two gaps alone don't show whether spin–orbit coupling has inverted the bands.", "Without spin–orbit coupling, the gap in r²SCAN+rVV10 of a compound of Pb, Bi or Po can be far wider than the real one, as it is in PbTe and Bi₂Te₃.", "With spin–orbit coupling a gap in r²SCAN+rVV10 is usually too narrow, unless the bands are inverted, so it needn't be nearer the real one than the gap without."], "structure": {"cell": {"a": 6.953, "c": 13.91}, "sites": [["Ba", "4c", 0, 0.5, 0], ["Ba", "4e", 0, 0, 0.2485], ["Bi", "2a", 0, 0, 0], ["Te", "4d", 0, 0.5, 0.25], ["Cl", "2b", 0, 0, 0.5]], "relaxed_in": "r²SCAN+rVV10", "starting_structure": "a calculated one from the Alexandria database"}, "values": {"refractive_index_at_long_wavelengths": 2.64, "electronic_permittivity": 6.96, "refractive_index_at_589_nm": 2.73, "refractive_index_at_589_nm_by_polarisation": {"across c": 2.78, "along c": 2.62}, "birefringence_at_long_wavelengths": 0.164, "birefringence_at_589_nm": 0.161, "abbe_number": null, "onset_of_direct_absorption_at_1_per_μm_eV": 0.74, "onset_above_band_gap_eV": 0.16, "onset_of_direct_absorption_at_10_per_μm_eV": 2.06, "direct_absorption_at_589_nm_per_μm": 11, "efficiency_of_an_ideal_solar_cell_0.5_μm_thick_by_direct_absorption_percent": 16.6}, "ground_state": {"method": "r²SCAN+rVV10", "program": "dft", "energy_above_hull_meV_per_atom": 49, "magnetic_order": "none"}, "notes_on_the_results": {"notes": ["Every transition is moved up by 0.27 eV, which without the coupling would make the least direct gap 1.01 eV, as in HSE06. The coupling narrows r²SCAN's least direct gap by 0.40 eV, to 0.33 eV, which the shift makes 0.60 eV. It narrows r²SCAN's band gap by 0.40 eV, and the same change turns the 0.99 eV in HSE06 into 0.58 eV.", "Some polarisation reaches 1 per μm at 0.61 eV, and at 0.93 eV all of them do, a spread of 0.33 eV. By axis, it is first reached at 0.93 eV across c and 0.61 eV along c.", "Up to 8 eV, the mean ε₂, smoothed by 0.1 eV, has a peak of 6.7 at 5.5 eV.", "Light of 589 nm lies above the direct gap, so the index there is the real part of a complex one, which we haven't tested and which can change fast with the wavelength. The mean index doesn't rise from 656 nm to 486, where it is 2.71 and 2.62, so it has no Abbe number.", "Sunlight (AM1.5G) offers 63.1 mA/cm² above the band gap of 0.58 eV, of which a film 500 nm thick on a mirror, with no reflection at its front, absorbs 57.7. With only the radiative loss of a perfect absorber with that gap, a film's efficiency would be 16.6%.", "Without the coupling, by the same functional and shift, absorption would reach 1 per μm at 1.06 eV, which is 0.07 eV above its band gap of 0.99 eV; the spread between polarisations would be 0.25 eV; at 589 nm the absorption would be 8.9 per μm and the index 2.74; a film's efficiency would be 28.6%."]}, "run_times": {"this_property": ["r²SCAN single point, 2 runs (8 atoms): 9 s (32 k-points) and 11 s (147 k-points) on 4 vCPUs (Intel Xeon).", "r²SCAN single point with band energies, 2 runs (8 atoms, 75 k-points): 12 s (bands at 11 k-points) and 31 s (bands at 62 k-points) on 4 vCPUs (Intel Xeon).", "HSE06 single point with band energies (8 atoms, 75 k-points, bands at 3 k-points): 36 s on 16 vCPUs (Intel Xeon).", "r²SCAN+SOC single point with band energies (8 atoms, 75 k-points, with a search for the band edges over many further k-points): 21 s on 16 vCPUs (Intel Xeon).", "r²SCAN+SOC ground state and band symmetries (8 atoms, 4×4×4 k-mesh): 67 s on 16 vCPUs (Intel Xeon).", "r²SCAN+SOC single point with independent-particle optics (8 atoms, 147 k-points, 3,969-point k-mesh for the optics, 246 bands): 5.9 min on 16 vCPUs (AMD EPYC).", "r²SCAN single point with independent-particle optics (8 atoms, 147 k-points, 3,969-point k-mesh for the optics, 123 bands): 64 s on 16 vCPUs (Intel Xeon).", "r²SCAN single point with independent-particle optics (8 atoms, 5×5×5 k-mesh, 123 bands, k·p interpolation between the k-points): 52 s on 4 vCPUs (Intel Xeon).", "Together these used 2.5 vCPU-hours."]}}